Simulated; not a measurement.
{"formula": "WTe2", "space_group": "Pmn2_1", "property": "the optical frequencies, with the atoms that move in each", "method": {"name": "lattice dynamics at Γ, starting from the crystal as relaxed in revPBE", "program": "our DFT code", "run_in": "revPBE", "as_run": ["Our DFT code calculated the vibrations at Γ by perturbation theory in revPBE, for the relaxed crystal."], "in_general": "The harmonic frequencies at the zone centre of the primitive cell are calculated in the ground state's own method and magnetic order, for a metal or an insulator. They leave out the longitudinal shift, anharmonicity and the rest of the zone, so they can't show that a crystal is stable. Against 15 or more crystals' measurements, r²SCAN's and HSE06's highest frequency was typically 2 or 3% off, more if soft. Our DFT code gives the force constants, or VASP the forces on displaced atoms, from which our own scripts take them. The scripts impose the crystal's symmetry and the acoustic sum rule, and find the modes."}, "notes": ["Our DFT code calculated the vibrations at Γ by perturbation theory in revPBE, for the relaxed crystal."], "caution": "Some of these results are doubtful; see the notes after them.", "structure": {"cell": {"a": 3.526, "b": 6.355, "c": 21.253}, "sites": [["W", "2a", 0, 0.0649, 0], ["W", "2a", 0, 0.5793, 0.4902], ["Te", "2a", 0, 0.1844, 0.4257], ["Te", "2a", 0, 0.3228, 0.8965], ["Te", "2a", 0, 0.67, 0.0644], ["Te", "2a", 0, 0.8372, 0.5937]], "relaxed_in": "revPBE", "starting_structure": "a calculated one from the Materials Project"}, "values": {"lowest_optical_vibration_at_Γ_in_cm⁻¹": 0, "highest_vibration_at_Γ_without_the_longitudinal_shift_in_cm⁻¹": 232}, "notes_on_the_results": {"notes": ["Optical vibrations at Γ in cm⁻¹, each with the element that has the largest share of its kinetic energy: 0 (58% Te), 1 (58% Te), 1 (58% Te), 81 (85% Te), 81 (85% Te), 84 (63% Te), 84 (63% Te), 104 (100% Te), 104 (100% Te), 109 (92% Te), 109 (92% Te), 113 (83% Te), 113 (83% Te), 123 (94% Te), 123 (94% Te), 127 (83% Te), 127 (83% Te), 128 (92% Te), 128 (92% Te), 149 (50% W), 149 (50% W), 153 (84% Te), 154 (83% Te), 156 (62% W), 156 (62% W), 165 (59% Te), 165 (59% Te), 204 (68% W), 205 (67% W), 208 (75% W), 208 (76% W), 232 (51% W), 232 (51% W).", "The lowest frequency is too near zero to tell whether the crystal would distort, since for such a vibration a real one under 20 cm⁻¹ can't be told from an imaginary one.", "With an imaginary vibration, no element's frequency in step with its copies is given, nor the root mean square of all."], "on_the_method": {"caveats": ["The lowest frequency is too near zero to tell whether the crystal would distort, since for such a vibration a real one under 20 cm⁻¹ can't be told from an imaginary one.", "Its layers, chains or molecules are all but unbound in this functional, so its volume probably depends on where the relaxation stopped."]}}, "run_times": {"this_calculation": ["Our DFT code, revPBE DFPT Γ-point phonons with their ground state (12 atoms, 196 k-points): 9.2 min on 16 vCPUs (AMD EPYC)."]}}